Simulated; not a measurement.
{"formula": "Eu2TeF2", "space_group": "I4/mmm", "property": "Bader charges", "method": {"name": "r²SCAN, with Bader's analysis of the density", "program": "our DFT code", "known_error": "In our tests on over 100 crystals, our DFT code's and VASP's mean charges of an element differed by 0.01 e in the median, and by about 0.3 e at most, in perchlorates, where our DFT code's match a calculation with all the electrons."}, "notes": ["A Bader charge is not an oxidation state: in a salt it's usually smaller, and in an alloy it also counts how the atoms share the space.", "Our own script averages the atoms' charges, and gives any maximum of the density on a bond between two like atoms of a non-metal or metalloid to those atoms.", "The values leave out spin–orbit coupling.", "The remaining notes are on the crystal's structure and ground state.", "r²SCAN can make the volume of a compound of divalent Eu 5% too small.", "r²SCAN puts europium's filled 4f states too high, so the real gap may be much wider than r²SCAN's.", "The ground state's two gaps alone don't show whether spin–orbit coupling has inverted the bands.", "With spin–orbit coupling a gap in r²SCAN is usually too narrow, unless the bands are inverted, so it needn't be nearer the real one than the gap without.", "r²SCAN can choose the wrong magnetic order, or give one to a crystal that really has none."], "caution": "The crystal's structure or ground state is in some doubt; see the notes after the results.", "values": {"mean_charges_e": {"Eu": 1.55, "Te": -1.4, "F": -0.85}, "mean_basin_volumes_Å3": {"Eu": 19.6, "Te": 43.9, "F": 13.8}}, "structure": {"cell": {"a": 4.115, "c": 13.064}, "sites": [["Eu", "4e", 0, 0, 0.3572], ["Te", "2a", 0, 0, 0], ["F", "4d", 0, 0.5, 0.25]], "relaxed_in": "r²SCAN", "starting_structure": "a calculated one, made by putting other elements into a structure from the Materials Project or the Crystallography Open Database and relaxing it with the learned potential PET-OMat"}, "ground_state": {"method": "r²SCAN", "program": "our DFT code", "energy_above_hull_meV_per_atom": 3, "magnetic_order": "ferromagnetic", "kind_of_order_is_decided_in_this_method": false}, "notes_on_the_results": {"notes": ["The remaining notes are on the crystal's structure and ground state.", "The magnetic order is undecided, since the lowest states are too close to rank with confidence.", "The gap depends on the order: in r²SCAN and on the same k-points, another state, with opposed spins and no net moment, has a gap that is 0.19 eV wider."]}, "run_times": {"this_property": ["Our DFT code, r²SCAN single point with Bader charges (5 atoms, 392 k-points, spin-polarised): 41 s on 4 vCPUs (Intel Xeon)."]}}